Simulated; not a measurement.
{"property": "XPS core-level shifts at a defect", "host": "wurtzite GaN", "formula": "GaN", "space_group": "P6_3mc", "defect": "Cd on a site of Ga next to Si on a site of Ga", "symbol": "Cd_Ga–Si_Ga(0)", "charge": 0, "series": ["Core-level shifts of Cd in wurtzite GaN", "Core-level shifts of Si in wurtzite GaN", "Core-level shifts of the host's atoms around a guest on a site of Ga next to Si on a site of Ga in wurtzite GaN"], "method": "Every value is calculated by DFT, and not measured, in the plane-wave PAW program VASP 6.6.1. The cell has 156 sites, on a lattice from r²SCAN in our DFT code, with one mean-value k-point, a cutoff of 410 eV, a finer grid for the density than usual and the PAW files Cd, Ga_d_GW, N and Si_GW. The start is the lowest state of this charge in an earlier search of many sites, shapes and spins, in r²SCAN and HSE06. Its relaxation is in the meta-GGA r²SCAN, as a closed shell. That state's bonds, charges and core levels are used to choose at most three atoms, within 5.5 Å of the defect. On that structure, r²SCAN, the screened hybrid HSE06 and the GGA PBEsol give each one's binding energy as the difference of two total energies (ΔSCF), without and with a whole core hole. Its electron leaves the cell, the valence electrons relax, and the atoms and the other core electrons are held. The hole has no spin, and there is no spin–orbit coupling. Such an energy holds a constant of the PAW file, so only its shift is given, from a reference in the same supercell. Our own code aligns each cell with the perfect one by its far atoms' core levels, and takes out the potential of a charged defect's images, as Kumagai and Oba's point charges (Phys. Rev. B 89, 195205) in the crystal's calculated static permittivity. Bader charges are from critic2, with the smooth valence density summed in the whole density's basins, so they can differ from all-electron ones. The warm-ups start from neutral atoms' density, which in a charged cell draws a harmless warning from VASP's mixer (BRMIX).", "definitions": "A positive shift is to a higher binding energy. It's that between two peaks of one sample, with one Fermi level, in the limit of few defects. A defect that moves the Fermi level also moves all the peaks together, which isn't counted. A charged defect's own potential is counted, with no screening by free carriers or by a nearby defect of the other sign. The initial-state part is from the Kohn–Sham core level in the ground state, and the screening part is the rest, which is negative where the electrons screen the hole better than at the reference. The final state is the one that an SCF with a closed shell reached, and there are no satellites, widths or intensities. Few atoms lie beside a dilute defect, so a shift doesn't show that its peak could be seen. A small v is a vacancy.", "lab_check": "This method missed its lab check, whose mark was a mean miss of 25%. On 36 shifts of a host's atom with one or two known bonds changed, r²SCAN's mean miss was 0.63 eV, or 56% of the measured shifts' mean size (59% in HSE06 and 52% in PBEsol). Of the 34 that were measured at 0.3 eV or more, it gave 33 the right sign and 1 almost no shift, but it gave the smaller shift of Si–H in silicon the wrong sign. All are lines of O, C, Si, Ge or As, so no metal's line was checked, and none was measured at a lone defect in a bulk crystal. They are of the same bond at a surface, at an interface or in a film, where its strain, screening and charge differ. Our shift was too large in 13 of the 14 where our defect was charged (mostly O–H), and too small in 15 of the 22 where it was neutral. On 6 shifts between two forms of a guest, mostly in heavily doped or implanted samples, r²SCAN's mean miss was 2.55 eV (89%), with every sign right. Most of that miss is from two shifts in SiO₂ between forms of opposite charge, which it made about 2.5 times too large.", "known_error": "In our tests in r²SCAN, a cell about twice as large moved 35 shifts at 16 charged defects by a mean 0.02 eV (1.5% of their mean size) and at most 0.08, and 12 shifts at 6 neutral ones by a mean 0.04 eV (6%) and at most 0.15, at a deep defect in silicon. A cutoff of 600 eV with harder PAW files for the light elements moved 20 shifts by a mean 0.01 eV (0.7%). Like atoms' core levels in the perfect cells differ by up to 0.04 eV, and mostly by under 0.01, so a shift of under 0.1 eV means little. Searching 61 defects again, with three times the random moves, found a lower state at 7 of their 183 stable charges (4%).", "notes": ["In our tests on a few gas molecules, the frozen core of this PAW file for Si made Si 2p shifts about 10% larger than all-electron ΔSCF's in PySCF with bonds to F or Cl, and about 20% with bonds to O."], "lines": [{"line": "Cd 3d", "atom": "Cd1", "which": "the defect's own Cd", "neighbours_in_r²SCAN": "4 N at 2.17 to 2.23 Å", "Bader_charge_in_r²SCAN_e": 0.99, "against": "the line of Cd_Ga(-1) in the same crystal", "shift_eV": {"r²SCAN": 0.51, "HSE06": 0.52, "PBEsol": 0.5}, "agreement_between_methods": "The three methods agree on the sign. They span 0.02 eV, or 4% of their mean size.", "parts_in_r²SCAN_eV": {"initial_state": 0.5, "screening": 0.01}, "alignment_and_images_included_in_r²SCAN_eV": 0.34, "reference_sites_in_r²SCAN": [{"neighbours": "4 N at 2.18 Å", "Bader_charge_e": 0.98}]}, {"line": "Si 2p", "atom": "Si2", "which": "the defect's own Si", "neighbours_in_r²SCAN": "4 N at 1.73 to 1.79 Å", "Bader_charge_in_r²SCAN_e": 3.04, "against": "the line of Si_Ga(+1) in the same crystal", "shift_eV": {"r²SCAN": -0.54, "HSE06": -0.54, "PBEsol": -0.53}, "agreement_between_methods": "The three methods agree on the sign. They span 0.01 eV, or 2% of their mean size.", "parts_in_r²SCAN_eV": {"initial_state": -0.54, "screening": 0.0}, "alignment_and_images_included_in_r²SCAN_eV": -0.34, "reference_sites_in_r²SCAN": [{"neighbours": "4 N at 1.78 to 1.79 Å", "Bader_charge_e": 3.04}]}, {"line": "N 1s", "atom": "N3", "which": "the N whose bonds the defect changes most, or one of several such, which is on or near a site of its own, 1.7 Å from the nearest part of the defect", "neighbours_in_r²SCAN": "1 Si at 1.73 Å, 2 Ga at 1.95 to 1.96 Å and 1 Cd at 2.23 Å", "Bader_charge_in_r²SCAN_e": -1.86, "against": "the line of N in the perfect crystal", "shift_eV": {"r²SCAN": -0.08, "HSE06": -0.07, "PBEsol": -0.08}, "agreement_between_methods": "The three methods agree that it's within 0.1 eV of zero. They span 0.01 eV.", "parts_in_r²SCAN_eV": {"initial_state": -0.2, "screening": 0.12}, "alignment_and_images_included_in_r²SCAN_eV": 0.0, "reference_sites_in_r²SCAN": [{"neighbours": "4 Ga at 1.95 Å", "Bader_charge_e": -1.61}]}], "structure_in_r²SCAN": {"shape": "One Cd lies on a 4-fold site of Ga, with 4 N at 2.17 to 2.23 Å. One Si lies on a 4-fold site of Ga, with 4 N at 1.73 to 1.79 Å. Those two atoms are 3.22 Å apart.", "largest_force_eV_per_Å": 0.02, "triplet_above_the_closed_shell_at_this_structure_and_k_point_eV": 3.06, "nearest_and_most_shifted_atoms": {"columns": "atom, x, y and z (Å from the defect's middle), Bader charge (e), and initial-state shift (eV; Cd 3d, Ga 2p, N 1s and Si 2p) from its own site in the perfect crystal, or for one of the defect's own atoms from its reference", "rows": ["Cd1 0.812 1.391 0.008 +0.99 +0.50", "Si2 -0.812 -1.390 -0.008 +3.04 -0.54", "N3 -0.957 0.206 -0.653 -1.86 -0.20", "N4 -2.254 -2.269 -0.575 -1.85 +0.38", "N5 0.669 -2.210 -0.583 -1.86 +0.46", "N6 -0.783 -1.374 1.786 -1.85 +0.44", "N7 0.817 3.439 -0.709 -1.58 -0.63", "N8 2.595 0.367 -0.707 -1.59 -0.65", "N9 0.819 1.385 2.187 -1.59 -0.57", "Ga10 -2.346 -2.286 -2.584 +1.61 +0.24", "Ga11 -3.947 -1.360 0.011 +1.61 +0.26", "Ga12 -2.368 -2.294 2.574 +1.61 +0.25", "Ga13 -2.351 -4.150 0.020 +1.61 +0.19", "Ga14 0.792 -4.116 0.015 +1.61 +0.25", "Ga15 -2.389 1.351 0.010 +1.62 +0.08", "Ga16 -0.789 0.437 -2.591 +1.62 +0.08"]}, "references": {"Cd_Ga(-1)": "One Cd lies on a 4-fold site of Ga, with 4 N at 2.18 Å.", "Si_Ga(+1)": "One Si lies on a 4-fold site of Ga, with 4 N at 1.78 to 1.79 Å."}, "primitive_cell_Å": ["3.1839 0.0000 0.0000", "-1.5920 2.7574 0.0000", "0.0000 0.0000 5.1846"], "supercell_matrix": [[3, -1, 1], [-2, -3, 2], [1, -2, -2]], "nearest_image_Å": 12.6}, "run_times": ["r²SCAN relaxation in VASP, with core levels and a triplet's single point, 3 runs (156 atoms): 995 to 1,542 s each on 16 vCPUs (AMD EPYC, Intel Xeon).", "r²SCAN relaxation of the perfect cell in VASP, with core levels (156 atoms): 701 s on 16 vCPUs (AMD EPYC).", "r²SCAN single point in VASP, and its Bader charges in critic2, 4 runs (156 atoms): 463 to 705 s each on 16 vCPUs (AMD EPYC).", "r²SCAN single points without a core hole and with each, in VASP, from a semilocal warm-up, 4 runs (156 atoms): 641 to 2,390 s each on 16 vCPUs (AMD EPYC).", "HSE06 single point without a core hole, in VASP, from a semilocal warm-up, 4 runs (156 atoms): 2,176 to 3,452 s each on 16 vCPUs (AMD EPYC, Intel Xeon).", "HSE06 single point with a core hole, in VASP, from a semilocal warm-up, 6 runs (156 atoms): 1,726 to 3,616 s each on 16 vCPUs (AMD EPYC, Intel Xeon).", "PBEsol single points without a core hole and with each, in VASP, from a semilocal warm-up, 4 runs (156 atoms): 357 to 1,517 s each on 16 vCPUs (AMD EPYC, Intel Xeon).", "PBEsol single point without a core hole, in VASP, from a semilocal warm-up (156 atoms): 181 s on 16 vCPUs (Intel Xeon)."]}